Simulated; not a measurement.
{"material": "amorphous La₀.₈Al₀.₂O₁.₂₉N₀.₁₄ on GaN", "family": "amorphous insulators on GaN and silicon carbide", "design": {"channel": "GaN", "host": "La", "guest": "Al", "share": 0.2, "nitrogen": 0.1}, "what": "one periodic stack of amorphous La₀.₈Al₀.₂O₁.₂₉N₀.₁₄ and GaN(0001), with two interfaces", "formula": "Al8Ga120La33H18N127O60", "method": "Quenched from the melt with the learned potential PET-MAD, and partly relaxed in r²SCAN with the channel's inner planes held. The barriers use this stack's line-up, HSE06 edges for the channel, and dielectric-dependent PBE0 edges for the vibrating glass. The channel is two mirrored halves, whose backs are capped with hydrogen and face each other across a gap.", "check_against_measurements": {"summary": "Barriers for holes were compared with 18 photoemission values from three groups, mostly of simple oxides on GaN. A change of insulator within one group's values was 0.63 eV off, against 1.03 eV for predicting no change, but among the metal oxides alone it was hardly better than predicting no change. Barriers for electrons failed the same check (1.6 eV off, no better than no change), and oxynitrides, the interface's own dipole and the other properties are unchecked.", "properties": {"barrier for holes": {"bar": "missed, with an error in a change of 0.63 eV, where 0.5 was allowed and predicting no change gives 1.03", "least_change_taken_as_resolved": "0.65 eV"}}, "failed": {"barrier for electrons": "an error in a change of 1.63 eV, against a bar of 0.50 and 1.60 for predicting no change"}}, "known_limit": "Against 12 measured cases on GaN and SiC, ten of this method's conduction edges were within about 0.8 eV, as often high as low. MgO's was about 3 eV too low, and that of an oxide of Al and Ti 1.5 eV too high. So a change in the barrier for electrons between insulators was no better than predicting none.", "caveats": ["By our own rule, a cell is partly crystallised if its cations' strongest Bragg peak is over half a perfect crystal's. Glassy ones have 0.15 to 0.4 of it, and some lie between.", "The hybrid's gaps of these glasses can miss those of real films by about 2 eV either way. Silica's is 9.9 eV against a measured 8.9 (Afanas'ev and Stesmans, 2000), and MgO's barriers on GaN are 2.3 eV for holes and 0.1 for electrons, against a measured 1.2 and 2.8 (Supardan and colleagues, 2019)."], "against_photoemission": "This very pair wasn't compared. In the check's La₂O₃ on GaN, the barrier for holes is 0.97 eV below one group's measured value. Nitrogen moves the valence edge, and this design may miss by another amount.", "quench_ps": 13.8, "partly_crystallised": false, "strongest_bragg_peak_of_the_cations": 0.372, "barriers_ev": {"electrons": 1.775, "holes": -0.748}, "r2scan_gap_at_one_k_point_ev": 0.622, "largest_force_left_ev_angstrom": 0.143, "structure_from_learned_potential": {"lattice_angstrom": [[9.567, 5.524, 0.0], [-9.567, 5.524, 0.0], [0.0, 0.0, 47.687]], "sites_fractional": [["Ga", 0.0047, 0.5025, 0.578], ["Ga", 0.156, 0.8249, 0.5893], ["Ga", 0.9958, 0.9979, 0.5873], ["Ga", 0.1714, 0.3412, 0.5925], ["Ga", 0.3367, 0.6727, 0.5891], ["Ga", 0.3295, 0.1592, 0.5903], ["Ga", 0.5025, 0.4898, 0.5918], ["Ga", 0.663, 0.8262, 0.5917], ["Ga", 0.5015, 0.0027, 0.5915], ["Ga", 0.6749, 0.332, 0.5872], ["Ga", 0.8342, 0.6678, 0.5778], ["Ga", 0.8323, 0.1625, 0.5883], ["N", 0.171, 0.6688, 0.5734], ["N", 0.328, 0.9919, 0.5766], ["N", 0.1664, 0.1706, 0.5768], ["N", 0.3395, 0.5027, 0.5772], ["N", 0.5038, 0.8371, 0.5762], ["N", 0.5014, 0.3263, 0.5761], ["N", 0.6626, 0.6603, 0.5756], ["N", 0.827, 0.9932, 0.5751], ["N", 0.6672, 0.1634, 0.5745], ["N", 0.8363, 0.5015, 0.5723], ["N", 0.0004, 0.8347, 0.5725], ["N", 0.0029, 0.3332, 0.5751], ["Ga", 0.1707, 0.6703, 0.5324], ["Ga", 0.3339, 0.9997, 0.535], ["Ga", 0.1676, 0.1681, 0.5349], ["Ga", 0.3339, 0.5001, 0.5353], ["Ga", 0.5013, 0.8352, 0.535], ["Ga", 0.4993, 0.3323, 0.5346], ["Ga", 0.6621, 0.6662, 0.5334], ["Ga", 0.8316, 0.9981, 0.5343], ["Ga", 0.6658, 0.1647, 0.534], ["Ga", 0.8315, 0.4979, 0.5308], ["Ga", 0.0032, 0.8365, 0.532], ["Ga", 0.0007, 0.3297, 0.5331], ["N", 0.0, 0.5, 0.5205], ["N", 0.1667, 0.8333, 0.5205], ["N", 0.0, 0.0, 0.5205], ["N", 0.1667, 0.3333, 0.5205], ["N", 0.3333, 0.6667, 0.5205], ["N", 0.3333, 0.1667, 0.5205], ["N", 0.5, 0.5, 0.5205], ["N", 0.6667, 0.8333, 0.5205], ["N", 0.5, 0.0, 0.5205], ["N", 0.6667, 0.3333, 0.5205], ["N", 0.8333, 0.6667, 0.5205], ["N", 0.8333, 0.1667, 0.5205], ["Ga", 0.0, 0.5, 0.4794], ["Ga", 0.1667, 0.8333, 0.4794], ["Ga", 0.0, 0.0, 0.4794], ["Ga", 0.1667, 0.3333, 0.4794], ["Ga", 0.3333, 0.6667, 0.4794], ["Ga", 0.3333, 0.1667, 0.4794], ["Ga", 0.5, 0.5, 0.4794], ["Ga", 0.6667, 0.8333, 0.4794], ["Ga", 0.5, 0.0, 0.4794], ["Ga", 0.6667, 0.3333, 0.4794], ["Ga", 0.8333, 0.6667, 0.4794], ["Ga", 0.8333, 0.1667, 0.4794], ["N", 0.1667, 0.6667, 0.466], ["N", 0.3333, 1.0, 0.466], ["N", 0.1667, 0.1667, 0.466], ["N", 0.3333, 0.5, 0.466], ["N", 0.5, 0.8333, 0.466], ["N", 0.5, 0.3333, 0.466], ["N", 0.6667, 0.6667, 0.466], ["N", 0.8333, 1.0, 0.466], ["N", 0.6667, 0.1667, 0.466], ["N", 0.8333, 0.5, 0.466], ["N", 0.0, 0.8333, 0.466], ["N", 1.0, 0.3333, 0.466], ["Ga", 0.1667, 0.6667, 0.425], ["Ga", 0.3333, 1.0, 0.425], ["Ga", 0.1667, 0.1667, 0.425], ["Ga", 0.3333, 0.5, 0.425], ["Ga", 0.5, 0.8333, 0.425], ["Ga", 0.5, 0.3333, 0.425], ["Ga", 0.6667, 0.6667, 0.425], ["Ga", 0.8333, 1.0, 0.425], ["Ga", 0.6667, 0.1667, 0.425], ["Ga", 0.8333, 0.5, 0.425], ["Ga", 0.0, 0.8333, 0.425], ["Ga", 1.0, 0.3333, 0.425], ["N", 0.0, 0.5, 0.4116], ["N", 0.1667, 0.8333, 0.4116], ["N", 0.0, 0.0, 0.4116], ["N", 0.1667, 0.3333, 0.4116], ["N", 0.3333, 0.6667, 0.4116], ["N", 0.3333, 0.1667, 0.4116], ["N", 0.5, 0.5, 0.4116], ["N", 0.6667, 0.8333, 0.4116], ["N", 0.5, 0.0, 0.4116], ["N", 0.6667, 0.3333, 0.4116], ["N", 0.8333, 0.6667, 0.4116], ["N", 0.8333, 0.1667, 0.4116], ["Ga", 0.0, 0.5, 0.3705], ["Ga", 0.1667, 0.8333, 0.3705], ["Ga", 0.0, 0.0, 0.3705], ["Ga", 0.1667, 0.3333, 0.3705], ["Ga", 0.3333, 0.6667, 0.3705], ["Ga", 0.3333, 0.1667, 0.3705], ["Ga", 0.5, 0.5, 0.3705], ["Ga", 0.6667, 0.8333, 0.3705], ["Ga", 0.5, 0.0, 0.3705], ["Ga", 0.6667, 0.3333, 0.3705], ["Ga", 0.8333, 0.6667, 0.3705], ["Ga", 0.8333, 0.1667, 0.3705], ["N", 0.1667, 0.6667, 0.3571], ["N", 0.3333, 1.0, 0.3571], ["N", 0.1667, 0.1667, 0.3571], ["N", 0.3333, 0.5, 0.3571], ["N", 0.5, 0.8333, 0.3571], ["N", 0.5, 0.3333, 0.3571], ["N", 0.6667, 0.6667, 0.3571], ["N", 0.8333, 1.0, 0.3571], ["N", 0.6667, 0.1667, 0.3571], ["N", 0.8333, 0.5, 0.3571], ["N", 0.0, 0.8333, 0.3571], ["N", 1.0, 0.3333, 0.3571], ["H", 0.3333, 1.0, 0.3357], ["H", 0.1667, 0.1667, 0.3357], ["H", 0.3333, 0.5, 0.3357], ["H", 0.5, 0.8333, 0.3357], ["H", 0.6667, 0.6667, 0.3357], ["H", 0.6667, 0.1667, 0.3357], ["H", 0.8333, 0.5, 0.3357], ["H", 0.0, 0.8333, 0.3357], ["H", 1.0, 0.3333, 0.3357], ["Ga", 0.9905, 0.4888, 0.9985], ["Ga", 0.1617, 0.8313, 0.9984], ["Ga", 0.0012, 0.0069, 0.9993], ["Ga", 0.1671, 0.3317, 0.0087], ["Ga", 0.3223, 0.6639, 0.9978], ["Ga", 0.336, 0.1755, 0.9981], ["Ga", 0.4973, 0.5115, 0.001], ["Ga", 0.6699, 0.8317, 0.001], ["Ga", 0.5036, 0.9963, 0.9967], ["Ga", 0.6643, 0.3332, 0.001], ["Ga", 0.8293, 0.6601, 0.9996], ["Ga", 0.8308, 0.1614, 0.0095], ["N", 0.156, 0.661, 0.0125], ["N", 0.336, 0.0028, 0.0103], ["N", 0.1696, 0.1665, 0.0146], ["N", 0.327, 0.5031, 0.0145], ["N", 0.4964, 0.8284, 0.0119], ["N", 0.4991, 0.3404, 0.013], ["N", 0.6684, 0.6672, 0.0148], ["N", 0.8334, 0.9975, 0.0155], ["N", 0.6636, 0.1629, 0.0137], ["N", 0.8321, 0.4956, 0.0139], ["N", 0.9971, 0.8355, 0.0121], ["N", 0.9986, 0.3298, 0.0148], ["Ga", 0.1655, 0.6663, 0.0537], ["Ga", 0.3337, 0.0001, 0.0529], ["Ga", 0.1673, 0.1642, 0.0556], ["Ga", 0.3352, 0.5032, 0.0557], ["Ga", 0.4993, 0.8328, 0.0535], ["Ga", 0.4994, 0.3343, 0.0542], ["Ga", 0.6677, 0.6667, 0.055], ["Ga", 0.8334, 0.997, 0.0562], ["Ga", 0.6632, 0.1658, 0.0555], ["Ga", 0.8336, 0.5002, 0.0545], ["Ga", 0.9996, 0.8329, 0.0536], ["Ga", 0.0003, 0.3355, 0.0567], ["N", 0.0, 0.5, 0.0679], ["N", 0.1667, 0.8333, 0.0679], ["N", 0.0, 0.0, 0.0679], ["N", 0.1667, 0.3333, 0.0679], ["N", 0.3333, 0.6667, 0.0679], ["N", 0.3333, 0.1667, 0.0679], ["N", 0.5, 0.5, 0.0679], ["N", 0.6667, 0.8333, 0.0679], ["N", 0.5, 0.0, 0.0679], ["N", 0.6667, 0.3333, 0.0679], ["N", 0.8333, 0.6667, 0.0679], ["N", 0.8333, 0.1667, 0.0679], ["Ga", 0.0, 0.5, 0.1089], ["Ga", 0.1667, 0.8333, 0.1089], ["Ga", 0.0, 0.0, 0.1089], ["Ga", 0.1667, 0.3333, 0.1089], ["Ga", 0.3333, 0.6667, 0.1089], ["Ga", 0.3333, 0.1667, 0.1089], ["Ga", 0.5, 0.5, 0.1089], ["Ga", 0.6667, 0.8333, 0.1089], ["Ga", 0.5, 0.0, 0.1089], ["Ga", 0.6667, 0.3333, 0.1089], ["Ga", 0.8333, 0.6667, 0.1089], ["Ga", 0.8333, 0.1667, 0.1089], ["N", 0.1667, 0.6667, 0.1223], ["N", 0.3333, 1.0, 0.1223], ["N", 0.1667, 0.1667, 0.1223], ["N", 0.3333, 0.5, 0.1223], ["N", 0.5, 0.8333, 0.1223], ["N", 0.5, 0.3333, 0.1223], ["N", 0.6667, 0.6667, 0.1223], ["N", 0.8333, 1.0, 0.1223], ["N", 0.6667, 0.1667, 0.1223], ["N", 0.8333, 0.5, 0.1223], ["N", 0.0, 0.8333, 0.1223], ["N", 1.0, 0.3333, 0.1223], ["Ga", 0.1667, 0.6667, 0.1634], ["Ga", 0.3333, 1.0, 0.1634], ["Ga", 0.1667, 0.1667, 0.1634], ["Ga", 0.3333, 0.5, 0.1634], ["Ga", 0.5, 0.8333, 0.1634], ["Ga", 0.5, 0.3333, 0.1634], ["Ga", 0.6667, 0.6667, 0.1634], ["Ga", 0.8333, 1.0, 0.1634], ["Ga", 0.6667, 0.1667, 0.1634], ["Ga", 0.8333, 0.5, 0.1634], ["Ga", 0.0, 0.8333, 0.1634], ["Ga", 1.0, 0.3333, 0.1634], ["N", 0.0, 0.5, 0.1768], ["N", 0.1667, 0.8333, 0.1768], ["N", 0.0, 0.0, 0.1768], ["N", 0.1667, 0.3333, 0.1768], ["N", 0.3333, 0.6667, 0.1768], ["N", 0.3333, 0.1667, 0.1768], ["N", 0.5, 0.5, 0.1768], ["N", 0.6667, 0.8333, 0.1768], ["N", 0.5, 0.0, 0.1768], ["N", 0.6667, 0.3333, 0.1768], ["N", 0.8333, 0.6667, 0.1768], ["N", 0.8333, 0.1667, 0.1768], ["Ga", 0.0, 0.5, 0.2178], ["Ga", 0.1667, 0.8333, 0.2178], ["Ga", 0.0, 0.0, 0.2178], ["Ga", 0.1667, 0.3333, 0.2178], ["Ga", 0.3333, 0.6667, 0.2178], ["Ga", 0.3333, 0.1667, 0.2178], ["Ga", 0.5, 0.5, 0.2178], ["Ga", 0.6667, 0.8333, 0.2178], ["Ga", 0.5, 0.0, 0.2178], ["Ga", 0.6667, 0.3333, 0.2178], ["Ga", 0.8333, 0.6667, 0.2178], ["Ga", 0.8333, 0.1667, 0.2178], ["N", 0.1667, 0.6667, 0.2313], ["N", 0.3333, 1.0, 0.2313], ["N", 0.1667, 0.1667, 0.2313], ["N", 0.3333, 0.5, 0.2313], ["N", 0.5, 0.8333, 0.2313], ["N", 0.5, 0.3333, 0.2313], ["N", 0.6667, 0.6667, 0.2313], ["N", 0.8333, 1.0, 0.2313], ["N", 0.6667, 0.1667, 0.2313], ["N", 0.8333, 0.5, 0.2313], ["N", 0.0, 0.8333, 0.2313], ["N", 1.0, 0.3333, 0.2313], ["H", 0.3333, 1.0, 0.2527], ["H", 0.1667, 0.1667, 0.2527], ["H", 0.3333, 0.5, 0.2527], ["H", 0.5, 0.8333, 0.2527], ["H", 0.6667, 0.6667, 0.2527], ["H", 0.6667, 0.1667, 0.2527], ["H", 0.8333, 0.5, 0.2527], ["H", 0.0, 0.8333, 0.2527], ["H", 1.0, 0.3333, 0.2527], ["O", 0.5284, 0.9973, 0.9575], ["O", 0.8259, 0.0313, 0.8493], ["La", 0.0648, 0.1961, 0.8344], ["Al", 0.0157, 0.8238, 0.7591], ["La", 0.8815, 0.7511, 0.6492], ["La", 0.4515, 0.3859, 0.72], ["O", 0.4041, 0.0026, 0.8213], ["O", 0.3298, 0.6954, 0.6272], ["La", 0.7603, 0.2268, 0.936], ["Al", 0.9182, 0.0445, 0.7649], ["La", 0.9733, 0.6248, 0.7088], ["O", 0.2286, 0.258, 0.6987], ["O", 0.336, 0.2047, 0.9595], ["O", 0.8261, 0.586, 0.8111], ["O", 0.5105, 0.4704, 0.6305], ["O", 0.4134, 0.034, 0.7571], ["O", 0.2593, 0.6695, 0.893], ["O", 0.979, 0.9612, 0.6244], ["O", 0.3451, 0.0227, 0.8867], ["La", 0.5377, 0.2513, 0.6515], ["La", 0.4051, 0.2491, 0.8662], ["O", 0.1476, 0.1346, 0.8724], ["N", 0.9138, 0.0318, 0.6817], ["Al", 0.7351, 0.5368, 0.7764], ["Al", 0.7125, 0.2834, 0.8784], ["La", 0.2809, 0.849, 0.6564], ["O", 0.8564, 0.1765, 0.6259], ["O", 0.6122, 0.3006, 0.9064], ["O", 0.8343, 0.1206, 0.7445], ["O", 0.7035, 0.8498, 0.9633], ["N", 0.2289, 0.5552, 0.7762], ["O", 0.2104, 0.4374, 0.8478], ["La", 0.4125, 0.5788, 0.8761], ["La", 0.512, 0.7579, 0.9379], ["La", 0.0869, 0.6253, 0.933], ["O", 0.6466, 0.7884, 0.6301], ["O", 0.1773, 0.3661, 0.6314], ["N", 0.9961, 0.9652, 0.7407], ["La", 0.6682, 0.7641, 0.7387], ["Al", 0.9774, 0.7452, 0.82], ["O", 0.2964, 0.6661, 0.9596], ["O", 0.8137, 0.6335, 0.9617], ["O", 0.8701, 0.0643, 0.9115], ["O", 0.1879, 0.6482, 0.6831], ["N", 0.6605, 0.3469, 0.8486], ["La", 0.4136, 0.5845, 0.6527], ["La", 0.1217, 0.189, 0.9223], ["O", 0.3679, 0.3738, 0.9021], ["O", 0.4521, 0.761, 0.8252], ["La", 0.7084, 0.0014, 0.6568], ["O", 0.1198, 0.9908, 0.9197], ["O", 0.6651, 0.1079, 0.8847], ["O", 0.9238, 0.3876, 0.8221], ["La", 0.2539, 0.0442, 0.7225], ["La", 0.451, 0.1963, 0.792], ["O", 0.0242, 0.191, 0.7866], ["La", 0.3411, 0.0254, 0.9367], ["O", 0.735, 0.36, 0.6235], ["O", 0.0036, 0.0568, 0.9631], ["N", 0.6975, 0.3549, 0.7808], ["La", 0.2922, 0.6482, 0.7255], ["La", 0.88, 0.8315, 0.9366], ["La", 0.9355, 0.3984, 0.6474], ["O", 0.5938, 0.5707, 0.7702], ["La", 0.1028, 0.9046, 0.8746], ["O", 0.6513, 0.3058, 0.9634], ["O", 0.5955, 0.841, 0.8846], ["O", 0.9589, 0.7031, 0.9014], ["La", 0.0658, 0.5224, 0.8595], ["La", 0.5621, 0.4351, 0.9386], ["O", 0.1554, 0.8274, 0.9597], ["O", 0.1008, 0.729, 0.8409], ["O", 0.3221, 0.1435, 0.629], ["O", 0.8639, 0.6571, 0.7535], ["La", 0.9864, 0.383, 0.7738], ["O", 0.8157, 0.2391, 0.6818], ["O", 0.4819, 0.556, 0.9646], ["O", 0.6469, 0.6382, 0.9091], ["O", 0.1493, 0.7992, 0.7423], ["O", 0.5088, 0.9169, 0.6893], ["O", 0.8009, 0.7423, 0.6995], ["O", 0.8859, 0.3819, 0.894], ["La", 0.5942, 0.0765, 0.7246], ["O", 0.5122, 0.0295, 0.6301], ["O", 0.4564, 0.5942, 0.706], ["O", 0.0318, 0.4573, 0.7275], ["Al", 0.7537, 0.0107, 0.883], ["O", 0.0897, 0.763, 0.6248], ["La", 0.3667, 0.4784, 0.7967], ["La", 0.3298, 0.8207, 0.7862], ["Al", 0.7686, 0.397, 0.817], ["O", 0.8946, 0.8022, 0.845], ["O", 0.9648, 0.4267, 0.9611], ["La", 0.4395, 0.9088, 0.8604], ["La", 0.1311, 0.1418, 0.6528], ["O", 0.0711, 0.8587, 0.7937], ["O", 0.5669, 0.5833, 0.8447], ["O", 0.3182, 0.2693, 0.823], ["O", 0.8714, 0.5494, 0.667], ["O", 0.3545, 0.2902, 0.7602], ["O", 0.7828, 0.8931, 0.7811], ["Al", 0.951, 0.9148, 0.7023], ["La", 0.9948, 0.2313, 0.7091], ["N", 0.4794, 0.1975, 0.7001], ["La", 0.6932, 0.8215, 0.8244], ["La", 0.7499, 0.5892, 0.8713], ["N", 0.0948, 0.8954, 0.6842], ["O", 0.4936, 0.8231, 0.7505]]}, "structure_after_r2scan": {"lattice_angstrom": [[9.567, 5.524, 0.0], [-9.567, 5.524, 0.0], [0.0, 0.0, 47.687]], "sites_fractional": [["Ga", 0.0059, 0.5049, 0.579], ["Ga", 0.1559, 0.825, 0.5891], ["Ga", 0.9988, 0.0003, 0.5874], ["Ga", 0.1682, 0.3378, 0.5916], ["Ga", 0.3378, 0.67, 0.5897], ["Ga", 0.3342, 0.1619, 0.5908], ["Ga", 0.4979, 0.4932, 0.592], ["Ga", 0.6694, 0.8299, 0.5912], ["Ga", 0.5003, 0.9987, 0.5907], ["Ga", 0.6705, 0.3326, 0.5881], ["Ga", 0.8338, 0.6671, 0.579], ["Ga", 0.8294, 0.1626, 0.5883], ["N", 0.1728, 0.6694, 0.5733], ["N", 0.3282, 0.9924, 0.5763], ["N", 0.1699, 0.171, 0.5764], ["N", 0.3351, 0.5006, 0.5762], ["N", 0.5053, 0.8346, 0.576], ["N", 0.5011, 0.3302, 0.576], ["N", 0.6627, 0.6604, 0.5752], ["N", 0.8315, 0.9978, 0.5746], ["N", 0.6644, 0.1645, 0.5745], ["N", 0.8356, 0.5005, 0.5727], ["N", 0.9992, 0.8343, 0.5725], ["N", 0.0002, 0.3332, 0.575], ["Ga", 0.1709, 0.6701, 0.5328], ["Ga", 0.3337, 0.9998, 0.5352], ["Ga", 0.1683, 0.1683, 0.5352], ["Ga", 0.3334, 0.5, 0.5354], ["Ga", 0.5013, 0.8346, 0.5352], ["Ga", 0.4991, 0.3329, 0.5351], ["Ga", 0.6623, 0.6659, 0.5338], ["Ga", 0.8323, 0.9989, 0.5344], ["Ga", 0.6654, 0.1652, 0.5343], ["Ga", 0.8315, 0.498, 0.5316], ["Ga", 0.0025, 0.836, 0.5324], ["Ga", 0.0005, 0.3302, 0.5335], ["N", 0.0, 0.5, 0.5205], ["N", 0.1667, 0.8333, 0.5205], ["N", 0.0, 0.0, 0.5205], ["N", 0.1667, 0.3333, 0.5205], ["N", 0.3333, 0.6667, 0.5205], ["N", 0.3333, 0.1667, 0.5205], ["N", 0.5, 0.5, 0.5205], ["N", 0.6667, 0.8333, 0.5205], ["N", 0.5, 0.0, 0.5205], ["N", 0.6667, 0.3333, 0.5205], ["N", 0.8333, 0.6667, 0.5205], ["N", 0.8333, 0.1667, 0.5205], ["Ga", 0.0, 0.5, 0.4794], ["Ga", 0.1667, 0.8333, 0.4794], ["Ga", 0.0, 0.0, 0.4794], ["Ga", 0.1667, 0.3333, 0.4794], ["Ga", 0.3333, 0.6667, 0.4794], ["Ga", 0.3333, 0.1667, 0.4794], ["Ga", 0.5, 0.5, 0.4794], ["Ga", 0.6667, 0.8333, 0.4794], ["Ga", 0.5, 0.0, 0.4794], ["Ga", 0.6667, 0.3333, 0.4794], ["Ga", 0.8333, 0.6667, 0.4794], ["Ga", 0.8333, 0.1667, 0.4794], ["N", 0.1667, 0.6667, 0.466], ["N", 0.3333, 1.0, 0.466], ["N", 0.1667, 0.1667, 0.466], ["N", 0.3333, 0.5, 0.466], ["N", 0.5, 0.8333, 0.466], ["N", 0.5, 0.3333, 0.466], ["N", 0.6667, 0.6667, 0.466], ["N", 0.8333, 1.0, 0.466], ["N", 0.6667, 0.1667, 0.466], ["N", 0.8333, 0.5, 0.466], ["N", 0.0, 0.8333, 0.466], ["N", 1.0, 0.3333, 0.466], ["Ga", 0.1667, 0.6667, 0.425], ["Ga", 0.3333, 1.0, 0.425], ["Ga", 0.1667, 0.1667, 0.425], ["Ga", 0.3333, 0.5, 0.425], ["Ga", 0.5, 0.8333, 0.425], ["Ga", 0.5, 0.3333, 0.425], ["Ga", 0.6667, 0.6667, 0.425], ["Ga", 0.8333, 1.0, 0.425], ["Ga", 0.6667, 0.1667, 0.425], ["Ga", 0.8333, 0.5, 0.425], ["Ga", 0.0, 0.8333, 0.425], ["Ga", 1.0, 0.3333, 0.425], ["N", 0.0, 0.5, 0.4116], ["N", 0.1667, 0.8333, 0.4116], ["N", 0.0, 0.0, 0.4116], ["N", 0.1667, 0.3333, 0.4116], ["N", 0.3333, 0.6667, 0.4116], ["N", 0.3333, 0.1667, 0.4116], ["N", 0.5, 0.5, 0.4116], ["N", 0.6667, 0.8333, 0.4116], ["N", 0.5, 0.0, 0.4116], ["N", 0.6667, 0.3333, 0.4116], ["N", 0.8333, 0.6667, 0.4116], ["N", 0.8333, 0.1667, 0.4116], ["Ga", 0.0, 0.5, 0.3705], ["Ga", 0.1667, 0.8333, 0.3705], ["Ga", 0.0, 0.0, 0.3705], ["Ga", 0.1667, 0.3333, 0.3705], ["Ga", 0.3333, 0.6667, 0.3705], ["Ga", 0.3333, 0.1667, 0.3705], ["Ga", 0.5, 0.5, 0.3705], ["Ga", 0.6667, 0.8333, 0.3705], ["Ga", 0.5, 0.0, 0.3705], ["Ga", 0.6667, 0.3333, 0.3705], ["Ga", 0.8333, 0.6667, 0.3705], ["Ga", 0.8333, 0.1667, 0.3705], ["N", 0.1667, 0.6667, 0.3571], ["N", 0.3333, 1.0, 0.3571], ["N", 0.1667, 0.1667, 0.3571], ["N", 0.3333, 0.5, 0.3571], ["N", 0.5, 0.8333, 0.3571], ["N", 0.5, 0.3333, 0.3571], ["N", 0.6667, 0.6667, 0.3571], ["N", 0.8333, 1.0, 0.3571], ["N", 0.6667, 0.1667, 0.3571], ["N", 0.8333, 0.5, 0.3571], ["N", 0.0, 0.8333, 0.3571], ["N", 1.0, 0.3333, 0.3571], ["H", 0.3333, 1.0, 0.3357], ["H", 0.1667, 0.1667, 0.3357], ["H", 0.3333, 0.5, 0.3357], ["H", 0.5, 0.8333, 0.3357], ["H", 0.6667, 0.6667, 0.3357], ["H", 0.6667, 0.1667, 0.3357], ["H", 0.8333, 0.5, 0.3357], ["H", 0.0, 0.8333, 0.3357], ["H", 1.0, 0.3333, 0.3357], ["Ga", 0.9929, 0.493, 0.998], ["Ga", 0.1631, 0.8336, 0.998], ["Ga", 0.003, 0.0089, 0.9992], ["Ga", 0.1666, 0.3313, 0.0073], ["Ga", 0.3233, 0.6643, 0.9974], ["Ga", 0.3372, 0.1791, 0.9981], ["Ga", 0.4984, 0.5138, 0.0007], ["Ga", 0.672, 0.833, 0.0009], ["Ga", 0.5037, 0.9971, 0.9969], ["Ga", 0.6646, 0.3335, 0.0002], ["Ga", 0.8307, 0.6623, 0.9993], ["Ga", 0.8326, 0.1623, 0.0082], ["N", 0.158, 0.6637, 0.0125], ["N", 0.3371, 0.0053, 0.0105], ["N", 0.1709, 0.1682, 0.0149], ["N", 0.3266, 0.5028, 0.0143], ["N", 0.4976, 0.8291, 0.0121], ["N", 0.5012, 0.3429, 0.013], ["N", 0.67, 0.6687, 0.015], ["N", 0.8352, 0.9994, 0.0157], ["N", 0.6652, 0.164, 0.0136], ["N", 0.8326, 0.4965, 0.0136], ["N", 0.9984, 0.837, 0.0122], ["N", 0.9993, 0.3319, 0.0144], ["Ga", 0.1656, 0.6666, 0.0534], ["Ga", 0.3338, 0.0006, 0.0526], ["Ga", 0.1675, 0.1649, 0.0554], ["Ga", 0.3347, 0.5028, 0.0552], ["Ga", 0.4993, 0.8327, 0.0533], ["Ga", 0.4998, 0.3348, 0.0538], ["Ga", 0.6679, 0.6669, 0.0548], ["Ga", 0.8335, 0.9976, 0.0559], ["Ga", 0.6637, 0.1659, 0.055], ["Ga", 0.8335, 0.5002, 0.0541], ["Ga", 0.9997, 0.8332, 0.0533], ["Ga", 0.0004, 0.3355, 0.0561], ["N", 0.0, 0.5, 0.0679], ["N", 0.1667, 0.8333, 0.0679], ["N", 0.0, 0.0, 0.0679], ["N", 0.1667, 0.3333, 0.0679], ["N", 0.3333, 0.6667, 0.0679], ["N", 0.3333, 0.1667, 0.0679], ["N", 0.5, 0.5, 0.0679], ["N", 0.6667, 0.8333, 0.0679], ["N", 0.5, 0.0, 0.0679], ["N", 0.6667, 0.3333, 0.0679], ["N", 0.8333, 0.6667, 0.0679], ["N", 0.8333, 0.1667, 0.0679], ["Ga", 0.0, 0.5, 0.1089], ["Ga", 0.1667, 0.8333, 0.1089], ["Ga", 0.0, 0.0, 0.1089], ["Ga", 0.1667, 0.3333, 0.1089], ["Ga", 0.3333, 0.6667, 0.1089], ["Ga", 0.3333, 0.1667, 0.1089], ["Ga", 0.5, 0.5, 0.1089], ["Ga", 0.6667, 0.8333, 0.1089], ["Ga", 0.5, 0.0, 0.1089], ["Ga", 0.6667, 0.3333, 0.1089], ["Ga", 0.8333, 0.6667, 0.1089], ["Ga", 0.8333, 0.1667, 0.1089], ["N", 0.1667, 0.6667, 0.1223], ["N", 0.3333, 1.0, 0.1223], ["N", 0.1667, 0.1667, 0.1223], ["N", 0.3333, 0.5, 0.1223], ["N", 0.5, 0.8333, 0.1223], ["N", 0.5, 0.3333, 0.1223], ["N", 0.6667, 0.6667, 0.1223], ["N", 0.8333, 1.0, 0.1223], ["N", 0.6667, 0.1667, 0.1223], ["N", 0.8333, 0.5, 0.1223], ["N", 0.0, 0.8333, 0.1223], ["N", 1.0, 0.3333, 0.1223], ["Ga", 0.1667, 0.6667, 0.1634], ["Ga", 0.3333, 1.0, 0.1634], ["Ga", 0.1667, 0.1667, 0.1634], ["Ga", 0.3333, 0.5, 0.1634], ["Ga", 0.5, 0.8333, 0.1634], ["Ga", 0.5, 0.3333, 0.1634], ["Ga", 0.6667, 0.6667, 0.1634], ["Ga", 0.8333, 1.0, 0.1634], ["Ga", 0.6667, 0.1667, 0.1634], ["Ga", 0.8333, 0.5, 0.1634], ["Ga", 0.0, 0.8333, 0.1634], ["Ga", 1.0, 0.3333, 0.1634], ["N", 0.0, 0.5, 0.1768], ["N", 0.1667, 0.8333, 0.1768], ["N", 0.0, 0.0, 0.1768], ["N", 0.1667, 0.3333, 0.1768], ["N", 0.3333, 0.6667, 0.1768], ["N", 0.3333, 0.1667, 0.1768], ["N", 0.5, 0.5, 0.1768], ["N", 0.6667, 0.8333, 0.1768], ["N", 0.5, 0.0, 0.1768], ["N", 0.6667, 0.3333, 0.1768], ["N", 0.8333, 0.6667, 0.1768], ["N", 0.8333, 0.1667, 0.1768], ["Ga", 0.0, 0.5, 0.2178], ["Ga", 0.1667, 0.8333, 0.2178], ["Ga", 0.0, 0.0, 0.2178], ["Ga", 0.1667, 0.3333, 0.2178], ["Ga", 0.3333, 0.6667, 0.2178], ["Ga", 0.3333, 0.1667, 0.2178], ["Ga", 0.5, 0.5, 0.2178], ["Ga", 0.6667, 0.8333, 0.2178], ["Ga", 0.5, 0.0, 0.2178], ["Ga", 0.6667, 0.3333, 0.2178], ["Ga", 0.8333, 0.6667, 0.2178], ["Ga", 0.8333, 0.1667, 0.2178], ["N", 0.1667, 0.6667, 0.2313], ["N", 0.3333, 1.0, 0.2313], ["N", 0.1667, 0.1667, 0.2313], ["N", 0.3333, 0.5, 0.2313], ["N", 0.5, 0.8333, 0.2313], ["N", 0.5, 0.3333, 0.2313], ["N", 0.6667, 0.6667, 0.2313], ["N", 0.8333, 1.0, 0.2313], ["N", 0.6667, 0.1667, 0.2313], ["N", 0.8333, 0.5, 0.2313], ["N", 0.0, 0.8333, 0.2313], ["N", 1.0, 0.3333, 0.2313], ["H", 0.3333, 1.0, 0.2527], ["H", 0.1667, 0.1667, 0.2527], ["H", 0.3333, 0.5, 0.2527], ["H", 0.5, 0.8333, 0.2527], ["H", 0.6667, 0.6667, 0.2527], ["H", 0.6667, 0.1667, 0.2527], ["H", 0.8333, 0.5, 0.2527], ["H", 0.0, 0.8333, 0.2527], ["H", 1.0, 0.3333, 0.2527], ["O", 0.5224, 0.9918, 0.9581], ["O", 0.8381, 0.0503, 0.8513], ["La", 0.0778, 0.2213, 0.8346], ["Al", 0.0164, 0.8311, 0.7594], ["La", 0.8806, 0.7594, 0.6494], ["La", 0.448, 0.3939, 0.7202], ["O", 0.4116, 0.0267, 0.823], ["O", 0.326, 0.6833, 0.6275], ["La", 0.7785, 0.2494, 0.9345], ["Al", 0.927, 0.053, 0.7649], ["La", 0.9748, 0.632, 0.7094], ["O", 0.2387, 0.3254, 0.6915], ["O", 0.3366, 0.2135, 0.96], ["O", 0.8426, 0.5944, 0.8113], ["O", 0.4884, 0.4848, 0.6299], ["O", 0.4255, 0.0391, 0.7595], ["O", 0.272, 0.6924, 0.8943], ["O", 0.999, 0.9716, 0.6242], ["O", 0.3603, 0.0449, 0.8882], ["La", 0.5476, 0.2167, 0.6559], ["La", 0.4192, 0.2687, 0.8648], ["O", 0.1589, 0.1514, 0.8724], ["N", 0.9218, 0.0423, 0.6816], ["Al", 0.7439, 0.5409, 0.7772], ["Al", 0.737, 0.3083, 0.8775], ["La", 0.2786, 0.8391, 0.656], ["O", 0.8364, 0.1735, 0.6259], ["O", 0.6524, 0.3483, 0.9052], ["O", 0.8508, 0.139, 0.745], ["O", 0.7111, 0.8598, 0.9638], ["N", 0.2359, 0.5701, 0.7789], ["O", 0.2375, 0.4653, 0.8489], ["La", 0.4333, 0.602, 0.8791], ["La", 0.5173, 0.7767, 0.9389], ["La", 0.0943, 0.6354, 0.9311], ["O", 0.6895, 0.8131, 0.6286], ["O", 0.1568, 0.3513, 0.6301], ["N", 0.9991, 0.9705, 0.7405], ["La", 0.6744, 0.7639, 0.7397], ["Al", 0.9882, 0.7592, 0.8197], ["O", 0.2974, 0.6678, 0.9596], ["O", 0.8187, 0.6403, 0.9615], ["O", 0.8819, 0.0913, 0.9132], ["O", 0.1985, 0.6408, 0.6829], ["N", 0.6737, 0.3598, 0.8477], ["La", 0.3551, 0.5356, 0.6575], ["La", 0.1358, 0.2024, 0.9219], ["O", 0.3812, 0.3866, 0.9031], ["O", 0.4653, 0.7784, 0.826], ["La", 0.7083, 0.9942, 0.6574], ["O", 0.1245, 0.9986, 0.9196], ["O", 0.6806, 0.1331, 0.8861], ["O", 0.9372, 0.3912, 0.8234], ["La", 0.2639, 0.0423, 0.7255], ["La", 0.4611, 0.2167, 0.7908], ["O", 0.0279, 0.1925, 0.7882], ["La", 0.3448, 0.0348, 0.9373], ["O", 0.7259, 0.3658, 0.6244], ["O", 0.01, 0.0666, 0.9637], ["N", 0.7163, 0.3629, 0.7807], ["La", 0.2982, 0.657, 0.7278], ["La", 0.8865, 0.8399, 0.9361], ["La", 0.9278, 0.3982, 0.6468], ["O", 0.5918, 0.5579, 0.7714], ["La", 0.1168, 0.922, 0.8739], ["O", 0.6457, 0.3017, 0.9629], ["O", 0.6081, 0.8653, 0.8872], ["O", 0.9712, 0.718, 0.9007], ["La", 0.0889, 0.5469, 0.8574], ["La", 0.5709, 0.449, 0.9382], ["O", 0.1575, 0.8337, 0.9596], ["O", 0.1211, 0.7522, 0.8391], ["O", 0.3392, 0.1477, 0.6292], ["O", 0.8628, 0.6667, 0.7538], ["La", 0.9906, 0.3858, 0.7738], ["O", 0.7965, 0.238, 0.6814], ["O", 0.4888, 0.5672, 0.9651], ["O", 0.6592, 0.655, 0.9094], ["O", 0.1499, 0.8018, 0.7436], ["O", 0.5046, 0.9493, 0.6884], ["O", 0.8116, 0.7521, 0.6991], ["O", 0.9128, 0.4043, 0.8925], ["La", 0.6037, 0.0865, 0.7266], ["O", 0.507, 0.0077, 0.6291], ["O", 0.4683, 0.6143, 0.7091], ["O", 0.03, 0.4662, 0.7281], ["Al", 0.766, 0.0327, 0.8848], ["O", 0.0854, 0.7545, 0.6237], ["La", 0.3876, 0.5238, 0.8033], ["La", 0.3349, 0.8351, 0.7882], ["Al", 0.7842, 0.4039, 0.817], ["O", 0.9063, 0.8141, 0.8451], ["O", 0.9704, 0.436, 0.9608], ["La", 0.4558, 0.9347, 0.8607], ["La", 0.1482, 0.138, 0.6544], ["O", 0.0745, 0.8744, 0.7934], ["O", 0.5775, 0.6006, 0.846], ["O", 0.3334, 0.2938, 0.8226], ["O", 0.8845, 0.5603, 0.6667], ["O", 0.337, 0.2492, 0.7547], ["O", 0.7896, 0.9034, 0.7817], ["Al", 0.9595, 0.9254, 0.7023], ["La", 0.9935, 0.2465, 0.7067], ["N", 0.482, 0.2127, 0.7022], ["La", 0.7131, 0.8465, 0.8257], ["La", 0.7619, 0.5989, 0.8713], ["N", 0.1033, 0.908, 0.6836], ["O", 0.5054, 0.8331, 0.7506]]}, "definitions": "The barrier for holes is the channel's valence edge less the insulator's, and that for electrons is the insulator's conduction edge less the channel's. By our own rule, the glass's valence edge passes over one filled level for every 20 anions, which in oxides usually puts it 0.2 to 0.7 eV under the highest, and with nitrogen can put it further. Its conduction edge passes over up to as many empty levels that are spread over fewer than ten atoms.", "run_times": ["r²SCAN and HSE06 on the channel's crystal (4 atoms): 11 s on 16 vCPUs (Intel Xeon).", "melt, quench and vibrations of the glass with PET-MAD, 6 runs (97 atoms): 1,445 to 1,793 s each on 4 vCPUs (AMD EPYC).", "r²SCAN relaxation of the glass in the DFT code, 6 runs (97 atoms): 278 to 640 s each on 16 vCPUs (AMD EPYC, Intel Xeon).", "levels of the glass in the DFT code, once with HSE06 and twice with dielectric-dependent PBE0, 6 runs (97 atoms): 256 to 972 s each on 16 vCPUs (AMD EPYC, Intel Xeon).", "melt and quench of the insulator on the channel with PET-MAD, 10 runs (276 atoms): 503 to 1,625 s each on 16 vCPUs (AMD EPYC, Intel Xeon).", "r²SCAN relaxation of the stack in the DFT code, 10 runs (366 atoms): 636 to 1,813 s each on 16 vCPUs (Intel Xeon)."]}